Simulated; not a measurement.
{"step": "cyclo[CH2CH2CH2CH2CH2]* → cyclo[CH2CH2CH2CH2CH]* + H*", "face": "Cu(111)", "about": "Part of a network of reactions for the thermal atomic layer deposition of Cu on itself. The slab was cut from the crystal at rev-vdW-DF2's lattice (a = 3.608 Å), and is 6.2 Å thick, with its lowest 50% of atoms held. In rev-vdW-DF2's tests of this slab with Cl, CO and an adatom, a finer k-mesh than the energies' moved an energy of adsorption by up to 0.02 eV (1.4%), a wider cell (where the site was the same) by 0.03 eV (2.2%), and more held layers by 0.04 eV (3.0%), where the percentages are of those energies' mean size.", "method": "Plane-wave PAW DFT in our DFT code. rev-vdW-DF2 made the structures and vibrations, from starts that learned potentials proposed, and r²SCAN+rVV10, optB88-vdW and RPBE are single points on those structures. optB88-vdW is close kin to rev-vdW-DF2, so their agreement shows little, and RPBE has no dispersion, so it binds large fragments too weakly. A star marks what is adsorbed. Each fragment is alone in its cell on a clean face, where a film that grows is crowded and rough. Energies are electronic, with no zero-point energy unless they say so. The slab is Cu64, with its lowest 32 atoms held, in a cell of 0.90 nm² by 25 Å, with a dipole correction. Its k-mesh is 2×2 shifted for structures and 4×4 shifted for energies, which are extrapolated from a Gaussian smearing of 0.2 eV. Each energy had a search for lower electronic states. rev-vdW-DF2's also tested for a magnet, and the other methods have spin only where it found one. Wavenumbers are with the slab held still, so by the reduced mass the stretch of a bond to one of its atoms is too low, by up to about half where that atom is much the lighter. Reactants and products are each at their lowest found, and apart, from runs that aren't among those timed here. Free molecules and solids were relaxed in rev-vdW-DF2 too, in cells and meshes of their own, and each method has one cutoff for them and the slab. Atoms count as bonded within 1.22 times the sum of their covalent radii plus 0.1 Å, and hollows of different stacking aren't told apart.", "search": "The learned potential PET-MAD began 18 scans and 40 guesses with the bonds half made, and refined the lowest, which it also tried at 24 other places. Another learned potential climbed from 32 copies of the lowest tops. DFT tried 3 of the lowest paths, and a lower one may exist. Moves between sites and conformers are taken to be faster than the step. One calculator jumped between all these structures, which is the likely cause of any warning on its trajectory's energy.", "known_errors": ["Against 15 barriers of small molecules on Ru, Rh, Ir and NiAl, derived from measurements (three are those of functionals that match molecular beams, one of them RPBE), the mean absolute error was 0.41 eV (46% of the mean size) in rev-vdW-DF2, 0.50 (55%) in r²SCAN+rVV10, 0.35 (39%) in optB88-vdW and 0.16 (18%) in RPBE. On average rev-vdW-DF2 put the 7 from the gas 0.56 eV (77%) too low, the 5 splittings on the surface 0.29 eV (31%) too low and the 3 recombinations 0.28 eV (22%) too high. In rev-vdW-DF2, 29 differences between them of over 0.2 eV (0.87 on average) were 58% off, and 86% had the right sign. So rev-vdW-DF2 missed our pass mark (0.2 eV and 25%, with differences under 50% off and 85% right in sign). RPBE met it. Trends between faces are barely tested. No measured case had a halogen, a precursor or a large ligand, or was on Mo or a silicide.", "A random 162 steps were searched again on PET-MAD alone, about three times as hard and from another seed. In rev-vdW-DF2 its top was over 0.1 eV lower (about 14% of a typical barrier) in 24, and that much higher in 11. Only 10 of the lower ones were converged saddles that lead to the products, and those were at most 0.5 eV lower.", "As a test of the program alone, VASP made r²SCAN+rVV10 single points on the same structures for 1099 steps of smaller fragments without spin. Its barriers differed from our DFT code's by a mean 0.004 eV (0.6% of their mean size), and by at most 0.03."], "outcome": "The top is a saddle that was converged on DFT's forces, with a negative curvature along its mode. DFT relaxations from its two sides gave the structures before and after it. Those could stop at 0.05 eV/Å, so either may be a shelf and no true minimum.", "top_above_the_reactants_eV": {"rev-vdW-DF2": 1.43, "r²SCAN+rVV10": 1.36, "optB88-vdW": 1.51, "RPBE": 1.74, "range": "0.38 eV, 25% of their mean size (0.15 eV without RPBE)"}, "top_above_the_free_molecule_eV": {"rev-vdW-DF2": 0.98, "r²SCAN+rVV10": 0.79, "optB88-vdW": 0.97, "RPBE": 2.05, "range": "1.26 eV, 105% of their mean size (0.19 eV without RPBE)", "signs": "agree"}, "reaction_energy_eV": {"rev-vdW-DF2": 0.95, "r²SCAN+rVV10": 0.79, "optB88-vdW": 1.01, "RPBE": 1.33, "range": "0.54 eV, 53% of their mean size (0.22 eV without RPBE)", "signs": "agree"}, "rates": {"about": "By transition-state theory, at kT/h over the highest in free energy of the top and the two sides, with no tunnelling, diffusion or count of equivalent paths. Where two fragments meet, a constant is per site, and is to be multiplied by both coverages. The adsorbate's atoms vibrate harmonically on a rigid slab, with imaginary modes and those under 50 cm⁻¹ raised to that, which understates the entropy of what is loosely bound.", "°C": [200, 300, 400], "forward": {"rev-vdW-DF2_zero_point_change_to_the_top_eV": -0.17, "rev-vdW-DF2_prefactor_over_the_top_at_300_°C_per_s": "6.0e+11", "log10_rate_constant_per_s": {"rev-vdW-DF2": [-1.6, 0.8, 2.4], "r²SCAN+rVV10": [-1.0, 1.3, 2.9], "optB88-vdW": [-2.5, 0.0, 1.8], "RPBE": [-5.0, -2.0, 0.1], "range": [4.0, 3.3, 2.8], "range_without_RPBE": [1.5, 1.3, 1.1]}}, "backward": {"rev-vdW-DF2_zero_point_change_to_the_top_eV": -0.02, "rev-vdW-DF2_prefactor_over_the_top_at_300_°C_per_s": "1.2e+13", "log10_rate_constant_per_s": {"rev-vdW-DF2": [8.1, 9.1, 9.7], "r²SCAN+rVV10": [7.1, 8.2, 9.0], "optB88-vdW": [7.9, 8.9, 9.5], "RPBE": [8.9, 9.7, 10.2], "range": [1.8, 1.5, 1.2], "range_without_RPBE": [1.0, 0.9, 0.7]}}, "from_the_gas": {"about": "Of an ideal gas that is trapped at every collision, and then either leaves or takes this step, on 15 sites a nm².", "collisions_per_site_and_s_at_10_Pa": [9600.0, 8800.0, 8100.0], "log10_chance_per_collision": {"rev-vdW-DF2": [-12.8, -11.1, -9.9], "r²SCAN+rVV10": [-10.7, -9.4, -8.4], "optB88-vdW": [-12.6, -10.9, -9.7], "RPBE": [-24.1, -20.4, -17.8], "range": [13.4, 11.0, 9.4], "range_without_RPBE": [2.1, 1.7, 1.5]}}}, "in_rev-vdW-DF2": {"apart": {"cyclo[CH2CH2CH2CH2CH2]*": "no bond to the slab", "cyclo[CH2CH2CH2CH2CH]*": "C to 1 Cu", "H*": "H to 3 Cu"}, "along_the_path": {"before": {"eV_against_the_top_on_the_structures_mesh": -1.37, "parting_C13–H14_Å": 1.11, "bonded": "no bond to the slab"}, "top": {"eV_against_the_top_on_the_structures_mesh": 0.0, "parting_C13–H14_Å": 1.88, "bonded": "C to 1 Cu; H to 1 Cu"}, "after": {"eV_against_the_top_on_the_structures_mesh": -0.26, "parting_C13–H14_Å": 2.76, "bonded": "C to 1 Cu; H to 3 Cu"}}, "at_the_top": {"bonds_to_the_slab_Å": {"C13–Cu(s)": [2.22], "H14–Cu(s)": [1.61]}, "own_bonds_Å": {"C1–C4": 1.54, "C4–C7": 1.55, "C7–C10": 1.54, "C1–C13": 1.51, "C10–C13": 1.51}, "bader_charge_e": -0.17, "bader_charges_e": {"C1": 0.03, "C4": 0.03, "C7": 0.03, "C10": 0.03, "C13": -0.13}, "work_function_eV": {"clean": 5.02, "with_it": 4.26}, "d_band_centre_of_the_bonded_atoms_when_clean_eV": -2.44, "largest_move_of_a_slab_atom_Å": 0.19, "wavenumbers_cm-1": "645i 41 61 68 112 125 179 183 366 578 615 637 749 783 847 871 879 894 956 978 1031 1033 1123 1137 1171 1178 1239 1252 1253 1294 1297 1400 1411 1415 1429 1447 2870 2876 2907 2914 2928 2930 2983 2989 2999", "structure_Å": "C1 0.00 0.00 3.11; H2 -0.51 -0.78 2.52; H3 -0.61 0.14 4.02; C4 1.45 -0.36 3.47; H5 1.51 -0.89 4.43; H6 1.87 -1.05 2.71; C7 2.24 0.98 3.47; H8 3.05 0.95 2.72; H9 2.72 1.18 4.44; C10 1.22 2.08 3.11; H11 1.66 2.90 2.53; H12 0.79 2.53 4.03; C13 0.09 1.34 2.41; H14 1.21 0.69 1.05; H15 -0.85 1.90 2.34; Cu(s) 0.04 1.38 0.19"}}, "notes": ["In RPBE the reactant lies above the free molecule at this structure, so that method's rates here mean little.", "No barrier was sought between the gas and its adsorbed state."], "run_times": ["a search for a fragment's poses with the learned potential PET-MAD (79 atoms): 660 s on 16 vCPUs (AMD EPYC).", "a search for a step's saddles with the learned potential PET-MAD (79 atoms): 1,597 s on 16 vCPUs (Intel Xeon).", "rev-vdW-DF2 search for a saddle and its ends in our DFT code, with the learned potential PET-MAD choosing the steps (79 atoms): 2,064 s on 16 vCPUs (Intel Xeon).", "rev-vdW-DF2 relaxation of a slab in our DFT code (64 atoms): 33 s on 16 vCPUs (AMD EPYC).", "rev-vdW-DF2 single point on a slab in our DFT code, with a search for lower electronic states, 3 runs (64 to 79 atoms): 22 to 459 s each on 16 vCPUs (AMD EPYC).", "r²SCAN+rVV10 single point on a slab in our DFT code, with a search for lower electronic states, 2 runs (64 to 79 atoms): 210 to 278 s each on 16 vCPUs (AMD EPYC).", "optB88-vdW single point on a slab in our DFT code, with a search for lower electronic states, 2 runs (64 to 79 atoms): 63 to 73 s each on 16 vCPUs (AMD EPYC, Intel Xeon).", "RPBE single point on a slab in our DFT code, with a search for lower electronic states, 2 runs (64 to 79 atoms): 50 to 128 s each on 16 vCPUs (AMD EPYC, Intel Xeon).", "searches for saddles and their ends with a learned potential, and not DFT (79 atoms): 24 s on one shared H100.", "rev-vdW-DF2 force constants of an adsorbate by finite differences in our DFT code, 3 runs (79 atoms): 305 to 1,447 s each on 16 vCPUs (AMD EPYC, Intel Xeon)."]}